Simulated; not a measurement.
{"formula": "MgP2O6", "space_group": "C2/c", "property": "band gap under pressure", "method": {"name": "r²SCAN, from cells of slightly less and more volume with the shape and atoms relaxed, at 0 K", "program": "dft", "known_error": "In our tests of r²SCAN on nine mostly stiff crystals without moments, the gap's dE/d ln V was on average 1.0 eV from the measured one and its dE/dP 7 meV per GPa, though a soft crystal's error per GPa can be many times that."}, "notes": ["The remaining notes are on the crystal's structure and ground state.", "The gap in r²SCAN is typically 20 to 30% too narrow, by our tests."], "structure": {"cell": {"a": 11.749, "b": 8.261, "c": 9.982, "beta": 119.04}, "sites": [["Mg", "4c", 0.25, 0.25, 0], ["Mg", "4e", 0, 0.5526, 0.25], ["P", "8f", 0.0088, 0.2383, 0.4768], ["P", "8f", 0.1972, 0.0096, 0.6967], ["O", "8f", 0.0289, 0.3809, 0.4033], ["O", "8f", 0.0493, 0.2588, 0.9185], ["O", "8f", 0.0759, 0.1072, 0.1517], ["O", "8f", 0.1444, 0.146, 0.5665], ["O", "8f", 0.2016, 0.4191, 0.8246], ["O", "8f", 0.2333, 0.0795, 0.8474]], "relaxed_in": "r²SCAN", "starting_structure": "a calculated one from the Materials Project"}, "values": {"gap_slope_with_pressure_meV_per_GPa": 49.7, "gap_slope_with_log_volume_eV": -3.22, "least_direct_gap_slope_with_log_volume_eV": -3.96, "hydrostatic_bulk_modulus_GPa": 64.9}, "ground_state": {"method": "r²SCAN", "program": "dft", "energy_above_hull_meV_per_atom": 0, "band_gap_eV": 6.55, "magnetic_order": "none"}, "notes_on_the_results": {"notes": ["With 2% less and more volume (steps of 0.02 in ln V), and the shape and atoms relaxed, the pressure changes by +1.35 and −1.25 GPa, which is a bulk modulus of 64.9 GPa. Each 1% of volume changes a by 0.51%, b by 0.20% and c by 0.34%, and the angles too.", "The r²SCAN gap changes by +64 meV when squeezed and by −65 meV when stretched, so dE/d ln V is −3.22 eV and dE/dP is 49.7 meV per GPa.", "The least direct gap changes by +80 meV when squeezed and by −79 meV when stretched, so its dE/d ln V is −3.96 eV and its dE/dP is 61.1 meV per GPa."]}, "run_times": {"this_property": ["r²SCAN relaxation in a fixed cell, 7 runs (36 atoms, 100 k-points): from 23 s (2 steps) to 55 s (6 steps) on 16 vCPUs (AMD EPYC), summing to 4.3 min.", "r²SCAN single point with band energies, 3 runs (36 atoms, 30 k-points, bands at 36 k-points): 13 to 17 s each on 16 vCPUs (AMD EPYC), summing to 43 s.", "Together these used 81 vCPU-minutes."]}}